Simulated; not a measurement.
{"fragment": "SiCl3", "formula": "SiCl3", "covered_by": "C*, 12 in the cell, or 8.9 a nm²", "face": "Mo₃Si(110)", "about": "Part of a network of reactions for the thermal atomic layer deposition of Mo3Si on itself. The slab was cut from the crystal at rev-vdW-DF2's lattice (a = 4.891 Å), and is 6.7 Å thick, with its lowest 44% of atoms held and Si outermost. In rev-vdW-DF2 it had the lowest surface energy of 15 endings of 5 low-index faces that aren't polar, each in its smallest cell, at chemical potentials midway between those of the film's equilibria with its two neighbouring solids. In rev-vdW-DF2's tests of this slab with Cl, CO and an adatom, a finer k-mesh than the energies' moved an energy of adsorption by up to 0.008 eV (0.5%), a wider cell (where the site was the same) by 0.005 eV (0.3%), and more held layers by 0.05 eV (3.1%), where the percentages are of those energies' mean size.", "method": "Plane-wave PAW DFT in our DFT code. rev-vdW-DF2 made the structures and vibrations, from starts that learned potentials proposed, and r²SCAN+rVV10, optB88-vdW and RPBE are single points on those structures. optB88-vdW is close kin to rev-vdW-DF2, so their agreement shows little. RPBE has no dispersion, so it binds large fragments too weakly, to the slab and to each other. A star marks what is adsorbed. Energies are electronic, with no zero-point energy unless they say so. PET-MAD ran with D3 dispersion. The slab is Mo48Si24, with its lowest 32 atoms held, in a cell of 1.35 nm² by 25 Å, with a dipole correction. Its k-mesh is 2×2 shifted for structures and 3×3 shifted for energies, which are extrapolated from a Gaussian smearing of 0.2 eV. Each energy had a search for lower electronic states. rev-vdW-DF2's also tested for a magnet, and the other methods have spin only where it found one. In a bond or a structure the slab's atoms are marked (s) and the layer's (l), and z is from the slab's highest atom under the layer alone. Atoms count as bonded within 1.22 times the sum of their covalent radii plus 0.1 Å, and hollows of different stacking aren't told apart. Wavenumbers are with the slab held still, so by the reduced mass the stretch of a bond to one of its atoms is too low, by up to about half where that atom is much the lighter. The layer is held still too, so the stretch of a heavy atom's bond to one of its light atoms can be several times too low. The layer's copies are spectators, and whatever the equation names is added to them. Every structure has that same count, which stay whole on the slab but are arranged anew, and its energy is taken against the layer alone, as its own search arranged it, which needn't be the lowest way. What is added can squeeze the spectators into the rest of a small cell, which can cost more than on a wide face at this coverage. Only a metal atom that is added, bare or in a complex, may bond to spectators, and not if one of its ligands is their like. Any other bond to one counts as another species, and so as another step. Whether such a layer would form, or last at a process's temperature, isn't tested here.", "the_layer_alone_in_rev-vdW-DF2": {"copies_by_their_bonds": {"C to 2 Mo and 2 Si": 6, "C to 3 Mo and 1 Si": 2, "C to 4 Mo and 1 Si": 2, "C to 5 Mo and 1 Si": 2}, "copies_under_a_slab_atom": 4, "it_rebuilds_the_face": "It moves atoms of the slab by up to about 1.6 Å."}, "known_errors": ["Against 9 binding energies of H, O and small molecules on Ru, Rh and Ir, derived from measurements, the mean absolute error was 0.33 eV (29% of the mean size) in rev-vdW-DF2, 0.49 (43%) in r²SCAN+rVV10, 0.33 (29%) in optB88-vdW and 0.29 (25%) in RPBE. In rev-vdW-DF2, all of them were too strong. RPBE's error is mostly that of NH₃ and two alkanes, which it binds too weakly or not at all. In rev-vdW-DF2, 7 differences between them of over 0.2 eV (0.61 on average) were 25% off, and 100% had the right sign. So rev-vdW-DF2 missed our pass mark (0.2 eV and 25%, with differences under 50% off and 85% right in sign). Trends between faces are barely tested. No measured case had a halogen, a precursor or a large ligand, or was on Mo or a compound.", "That check is of clean faces. Among spectators only two values were checked, water's binding among O on Ru and CO's barrier to burning among O on Rh (with 0.44 of a layer, against the measured 0.5), and the mean absolute error was 0.18 eV (20% of the mean size) in rev-vdW-DF2, 0.33 (37%) in r²SCAN+rVV10, 0.18 (21%) in optB88-vdW and 0.27 (30%) in RPBE. These are too few for a pass.", "A lower arrangement may exist. A fragment that is no step's reactant has seldom had such a start.", "Of 161 random states and tops on covered faces, a search twice as long from another seed found one lower by over 0.1 eV for 29 (18%), by 1.12 eV at most, and only a higher one for 25. It found one for 1 of the 2 that had none.", "In 14 random cases with no spin in the narrower cells, VASP's r²SCAN+rVV10 gave the saddles' heights over their two ends within 0.008 eV of this program's on average (1.0% of their mean size), and 0.04 eV at worst."], "search": "The learned potential PET-MAD relaxed 120 starts, and then 64 changes to the lowest. Some were set aside, as two spectators came within bonding distance (47 starts); it broke up (15 starts); it bonded to a spectator (9 starts); one of the slab's atoms left its site (1 start). Another learned potential relaxed the lowest again. DFT relaxed 5 of the proposed structures.", "reaction": "3 HCl(g) + SiH4(g) → SiCl3* + 3.5 H2(g)", "its_energy_eV": {"covered": {"rev-vdW-DF2": -3.4, "r²SCAN+rVV10": -3.5, "optB88-vdW": -3.57, "RPBE": -2.4, "range": "1.17 eV, 36% of their mean size (0.17 eV without RPBE)", "signs": "agree"}, "clean": {"rev-vdW-DF2": -3.73, "r²SCAN+rVV10": -3.75, "optB88-vdW": -3.83, "RPBE": -2.56}}, "rise_from_the_clean_face_eV": {"rev-vdW-DF2": 0.33, "r²SCAN+rVV10": 0.25, "optB88-vdW": 0.25, "RPBE": 0.16, "range": "0.17 eV, 69% of their mean size (0.08 eV without RPBE)", "signs": "agree"}, "in_rev-vdW-DF2": {"bonded": "Si to 1 Si", "bonded_on_the_clean_face": "Si to 1 Mo; Cl to 1 Mo", "bonds_to_the_slab_Å": {"Si2–Si(s)": [2.35]}, "own_bonds_Å": {"Cl1–Si2": 2.06, "Si2–Cl3": 2.07, "Si2–Cl4": 2.07}, "bader_charge_e": -0.25, "bader_charges_e": {"Cl1": -0.73, "Si2": 1.94, "Cl3": -0.73, "Cl4": -0.73}, "work_function_eV": {"the_layer_alone": 4.73, "with_it": 5.0}, "wavenumbers_cm-1": "16 26 38 90 97 106 168 173 282 487 534 544", "to_the_nearest_spectators_Å": ["Si2–C(l) 3.45", "Si2–C(l) 3.67", "Cl4–C(l) 3.83"], "structure_Å": "Cl1 0.00 0.00 2.71; Si2 -0.86 -1.65 1.83; Cl3 -2.67 -2.00 2.75; Cl4 0.35 -3.28 2.21; Si(s) -1.20 -1.36 -0.48; C(l) -2.79 -2.19 -0.98; C(l) -0.61 0.20 -1.33; C(l) 2.65 -1.58 -0.34"}, "doubts": ["Some of these results are doubtful; see the notes after them."], "notes_on_the_results": {"doubts": ["SiCl3*, with the layer, moves an atom of the slab by about 1.59 Å, so it doesn't simply lie on the face as that was cut.", "In rev-vdW-DF2 1 of 5 starts of SiCl3* didn't stay as they were. The lowest of those became SiCl2* + Cl*, 0.17 eV below the given state, which may be short-lived."]}, "run_times": ["a search for a fragment's layers with the learned potential PET-MAD (92 atoms): 2,992 s on 16 vCPUs (AMD EPYC).", "anneals by molecular dynamics, and relaxations with a learned potential, and not DFT (84 atoms): 124 s on one shared H100.", "relaxations with a learned potential, and not DFT, 2 runs (84 to 88 atoms): 2 s each on one shared H100.", "rev-vdW-DF2 relaxation of a slab in our DFT code, 10 runs (84 to 88 atoms): 95 to 286 s each on 16 vCPUs (AMD EPYC, Intel Xeon).", "rev-vdW-DF2 single point on a slab in our DFT code, with a search for lower electronic states, 5 runs (84 to 88 atoms): 30 to 964 s each on 16 vCPUs (AMD EPYC, Intel Xeon).", "a search for a fragment's poses with the learned potential PET-MAD (76 atoms): 343 s on 16 vCPUs (AMD EPYC).", "a search for a fragment's poses among spectators with the learned potential PET-MAD (88 atoms): 765 s on 16 vCPUs (AMD EPYC).", "r²SCAN+rVV10 single point on a slab in our DFT code, with a search for lower electronic states, 2 runs (84 to 88 atoms): 147 to 469 s each on 16 vCPUs (AMD EPYC, Intel Xeon).", "optB88-vdW single point on a slab in our DFT code, with a search for lower electronic states, 2 runs (84 to 88 atoms): 54 to 82 s each on 16 vCPUs (AMD EPYC).", "RPBE single point on a slab in our DFT code, with a search for lower electronic states, 2 runs (84 to 88 atoms): 49 to 66 s each on 16 vCPUs (AMD EPYC).", "rev-vdW-DF2 force constants of an adsorbate by finite differences in our DFT code (88 atoms): 503 s on 16 vCPUs (AMD EPYC)."]}